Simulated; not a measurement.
{"formula": "C19H15FeNO3", "space_group": "P-1", "property": "Bader charges", "method": {"name": "r²SCAN+rVV10, with Bader's analysis of the density", "program": "our DFT code", "known_error": "In our tests on over 100 crystals, our DFT code's and VASP's mean charges of an element differed by 0.01 e in the median, and by about 0.3 e at most, in perchlorates, where our DFT code's match a calculation with all the electrons."}, "notes": ["Sites are numbered by element in the order of the structure's list, and are given only where an element's atoms differ by 0.05 e or more.", "A Bader charge is not an oxidation state: in a salt it's usually smaller, and in an alloy it also counts how the atoms share the space.", "Our own script averages the atoms' charges, and gives any maximum of the density on a bond between two like atoms of a non-metal or metalloid to those atoms."], "caution": "The crystal's structure or ground state is in some doubt; see the notes after the results.", "values": {"mean_charges_e": {"N": 0.36, "H": 0.09, "Fe": 0.84, "C": -0.02, "O": -0.74}, "charges_of_unlike_sites_e": {"H1": 0.11, "H2": 0.06, "H3": 0.07, "H4": 0.07, "H5": 0.11, "H6": 0.12, "H7": 0.11, "H8": 0.09, "H9": 0.07, "H10": 0.06, "H11": 0.08, "H12": 0.11, "H13": 0.07, "H14": 0.11, "H15": 0.13, "C1": -0.17, "C2": 0.02, "C3": 0.0, "C4": -0.15, "C5": -0.15, "C6": -0.15, "C7": -0.06, "C8": 0.22, "C9": -0.04, "C10": -0.15, "C11": -0.02, "C12": -0.14, "C13": 1.01, "C14": -0.16, "C15": -0.14, "C16": 0.02, "C17": -0.14, "C18": 0.0, "C19": -0.16, "O1": -0.5, "O2": -0.5, "O3": -1.21}, "mean_basin_volumes_Å3": {"N": 7.0, "H": 6.1, "Fe": 10.3, "C": 10.3, "O": 16.9}}, "structure": {"cell": {"a": 5.777, "b": 10.577, "c": 12.338, "alpha": 77.98, "beta": 81.91, "gamma": 83.93}, "sites": [["N", "2i", 0.0619, 0.1259, 0.0469], ["H", "2i", 0.0342, 0.2922, 0.8151], ["H", "2i", 0.045, 0.7666, 0.5397], ["H", "2i", 0.0625, 0.4305, 0.6025], ["H", "2i", 0.0993, 0.551, 0.9091], ["H", "2i", 0.1448, 0.6856, 0.6987], ["H", "2i", 0.2142, 0.937, 0.7617], ["H", "2i", 0.3247, 0.0414, 0.5738], ["H", "2i", 0.3165, 0.828, 0.4182], ["H", "2i", 0.3582, 0.4334, 0.0083], ["H", "2i", 0.3751, 0.4702, 0.4366], ["H", "2i", 0.3288, 0.4498, 0.7483], ["H", "2i", 0.4143, 0.698, 0.0972], ["H", "2i", 0.3956, 0.1261, 0.7481], ["H", "2i", 0.4004, 0.7093, 0.8308], ["H", "2i", 0.4917, 0.02, 0.0798], ["Fe", "2i", 0.236, 0.4702, 0.2301], ["C", "2i", 0.0183, 0.3276, 0.2469], ["C", "2i", 0.0266, 0.9383, 0.3397], ["C", "2i", 0.0368, 0.9806, 0.7582], ["C", "2i", 0.0418, 0.3971, 0.1347], ["C", "2i", 0.0956, 0.5852, 0.3399], ["C", "2i", 0.1094, 0.6578, 0.2281], ["C", "2i", 0.1248, 0.1825, 0.4731], ["C", "2i", 0.1315, 0.0448, 0.1498], ["C", "2i", 0.1539, 0.0942, 0.5667], ["C", "2i", 0.2493, 0.2754, 0.2731], ["C", "2i", 0.2614, 0.8882, 0.3423], ["C", "2i", 0.284, 0.3891, 0.091], ["C", "2i", 0.3167, 0.208, 0.3818], ["C", "2i", 0.3276, 0.5343, 0.3613], ["C", "2i", 0.349, 0.6518, 0.1807], ["C", "2i", 0.3635, 0.9959, 0.1518], ["C", "2i", 0.4127, 0.3146, 0.1758], ["C", "2i", 0.4257, 0.916, 0.2494], ["C", "2i", 0.4843, 0.5755, 0.2629], ["O", "2i", 0.1475, 0.8409, 0.9575], ["O", "2i", 0.2155, 0.1562, 0.9688], ["O", "2i", 0.4755, 0.8256, 0.606]], "relaxed_in": "r²SCAN+rVV10", "starting_structure": "a measured one from the Crystallography Open Database"}, "ground_state": {"method": "r²SCAN+rVV10", "program": "our DFT code", "energy_above_hull_meV_per_atom": 317, "magnetic_order": "none"}, "notes_on_the_results": {"notes": ["The basins leave out 2% of the cell, where the density is under 0.001 electrons per bohr³.", "The remaining notes are on the crystal's structure and ground state.", "Its volume ends 6% smaller than in the measured structure from which it began. The calculation leaves out thermal and zero-point expansion.", "In our tests on crystals of molecules, so narrow a gap in r²SCAN+rVV10 was typically 40 to 50% narrower than HSE06's."]}, "run_times": {"this_property": ["Our DFT code, r²SCAN+rVV10 single point with Bader charges (78 atoms, 63 k-points): 47 s on 16 vCPUs (AMD EPYC)."]}}